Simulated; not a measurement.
{"formula": "GaWMoO6", "space_group": "Pc", "property": "band gap and magnetic moments under pressure", "method": {"name": "r²SCAN+U (U = 3 eV on W and 2.7 eV on Mo), from cells of slightly less and more volume with the shape and atoms relaxed, at 0 K", "program": "dft", "known_error": "In our tests of r²SCAN on nine mostly stiff crystals without moments, the gap's dE/d ln V was on average 1.0 eV from the measured one and its dE/dP 7 meV per GPa, though a soft crystal's error per GPa can be many times that, and those tests say nothing of a magnet's slopes."}, "notes": ["The slopes leave out spin–orbit coupling, which can change them.", "The remaining notes are on the crystal's structure and ground state.", "The gap in r²SCAN+U may be too narrow, but a U on Mo or W can also open a gap in a crystal that is really a metal.", "The magnetic orders were compared without spin–orbit coupling, which is strong on W, and can change which is lowest.", "r²SCAN+U can choose the wrong magnetic order, or give one to a crystal that really has none.", "With a U, an order of the d orbitals can distort a crystal far more than it really does."], "caution": "Some of these results are doubtful; see the notes after them.", "structure": {"cell": {"a": 4.598, "b": 4.6, "c": 10.345, "beta": 115.74}, "sites": [["Ga", "2a", 0, 0.2484, 0], ["W", "2a", 0.3285, 0.2532, 0.3336], ["Mo", "2a", 0.665, 0.247, 0.6641], ["O", "2a", 0.0444, 0.0411, 0.838], ["O", "2a", 0.2966, 0.4573, 0.4951], ["O", "2a", 0.3586, 0.0571, 0.1658], ["O", "2a", 0.6353, 0.4482, 0.8342], ["O", "2a", 0.7005, 0.0561, 0.4988], ["O", "2a", 0.9744, 0.4424, 0.1663]], "relaxed_in": "r²SCAN+U (U = 3 eV on W and 2.7 eV on Mo)", "starting_structure": "a calculated one from the Alexandria database"}, "values": {"gap_slope_with_pressure_meV_per_GPa": -7.1, "gap_slope_with_log_volume_eV": 1.72, "least_direct_gap_slope_with_log_volume_eV": -0.25, "log_moment_slope_with_log_volume": 0.35, "hydrostatic_bulk_modulus_GPa": 241}, "ground_state": {"method": "r²SCAN+U", "program": "dft", "energy_above_hull_meV_per_atom": 39, "band_gap_eV": 1.33, "band_gap_with_spin_orbit_eV": 1.31, "magnetic_order": "antiferromagnetic"}, "notes_on_the_results": {"notes": ["With 2% less and more volume (steps of 0.02 in ln V), and the shape and atoms relaxed, in the same magnetic order, the pressure changes by +5.04 and −4.58 GPa, which is a bulk modulus of 241 GPa. Each 1% of volume changes a by 0.37%, b by 0.37% and c by 0.27%, and the angles too.", "The r²SCAN+U gap changes by −37 meV when squeezed and by +32 meV when stretched, so dE/d ln V is 1.72 eV and dE/dP is −7.1 meV per GPa.", "The least direct gap changes by +4 meV when squeezed and by −6 meV when stretched, so its dE/d ln V is −0.25 eV and its dE/dP is 1.0 meV per GPa.", "The integral of the spin density's size, which is 0.35 μB per atom, changes by −0.69% when squeezed and by +0.71% when stretched, so d ln m/d ln V is 0.35.", "A slope of under 1 eV in the volume is within the method's error, so even its sign is unsure.", "The remaining notes are on the crystal's structure and ground state.", "The crystal's relaxation began in space group P4_2nm with 18 atoms in the primitive cell, and didn't keep that symmetry.", "A U works against bonds between atoms of Mo or W, and favours moments in their place. In this crystal, atoms of Mo or W have moments, and their polyhedra share edges or faces. Not all such neighbours really bond. But if these do, their moments, their couplings and the gap may be false, and a form with shorter bonds may be more stable. An oxide may also seem much more stable than it is: of 36 with such moments, the U lowered the energy above the hull in 28, and by over 100 meV per atom in 11."]}, "run_times": {"this_property": ["r²SCAN+U relaxation in a fixed cell, 7 runs (36 atoms, 96 k-points, spin-polarised): from 2.4 min (1 step) to 8.0 min (7 steps) on 16 vCPUs (AMD EPYC), summing to 43 min.", "r²SCAN+U single point, 2 runs (18 atoms, spin-polarised): 42 s (180 k-points) and 65 s (196 k-points) on 16 vCPUs (AMD EPYC).", "r²SCAN+U single point with band energies, 3 runs (18 atoms, spin-polarised): from 51 s to 63 s (both of those: 196 k-points, bands at 82 k-points) on 16 vCPUs (AMD EPYC), summing to 2.9 min.", "Together these used 13 vCPU-hours."]}}